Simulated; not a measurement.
{"formula": "C6H2N10O10", "space_group": "P2_1/c", "property": "electric field gradients and quadrupole couplings", "method": {"name": "r²SCAN+rVV10", "program": "dft", "known_error": "In our tests on 74 crystals, 83 quadrupole couplings of various elements lay typically 10% from the measured ones, and within 25% four times in five, though small ones can be far off."}, "notes": ["The gradients are for atoms at rest. Vzz is the tensor's principal value of largest size. A coupling is the size of eQVzz/h, for the isotope's tabulated quadrupole moment Q (Stone, IAEA, INDC(NDS)-0833, 2021). A site's number counts its element's sites in the structure's order.", "Our tests had no ²H, and no ¹⁴N in a molecule. Where water or a CH₃, NH₃ or NH₄ group turns, a measured coupling is an average, and can be far smaller.", "The remaining notes are on the crystal's structure and ground state.", "In a crystal of molecules, the gap in r²SCAN+rVV10 was typically 35 to 45% narrower than by G₀W₀ in our tests."], "structure": {"cell": {"a": 7.219, "b": 7.395, "c": 13.47, "beta": 118.54}, "sites": [["C", "4e", 0.0294, 0.1531, 0.1024], ["C", "4e", 0.2285, 0.2425, 0.1481], ["C", "4e", 0.4057, 0.212, 0.1241], ["H", "4e", 0.4656, 0.0738, 0.1374], ["O", "4e", 0.0507, 0.154, 0.7236], ["O", "4e", 0.1925, 0.138, 0.4534], ["O", "4e", 0.3084, 0.7198, 0.7022], ["O", "4e", 0.3934, 0.5231, 0.8368], ["O", "4e", 0.457, 0.203, 0.9666], ["N", "4e", 0.0591, 0.5208, 0.4792], ["N", "4e", 0.0755, 0.719, 0.3487], ["N", "4e", 0.2379, 0.1384, 0.7211], ["N", "4e", 0.3449, 0.2358, 0.5024], ["N", "4e", 0.4129, 0.6655, 0.7983]], "relaxed_in": "r²SCAN+rVV10", "starting_structure": "a measured one from the Crystallography Open Database"}, "values": {"sites": {"C1": {"Vzz_1e21_V_per_m2": 0.95, "asymmetry": 0.53}, "C2": {"Vzz_1e21_V_per_m2": 1.33, "asymmetry": 0.18}, "C3": {"Vzz_1e21_V_per_m2": -3.5, "asymmetry": 0.61}, "H": {"Vzz_1e21_V_per_m2": 2.52, "asymmetry": 0.02, "isotope": "2H", "quadrupole_coupling_size_MHz": 0.174, "highest_NQR_line_MHz": 0.131}, "O1": {"Vzz_1e21_V_per_m2": 19.5, "asymmetry": 0.36, "isotope": "17O", "quadrupole_coupling_size_MHz": 12.1, "highest_NQR_line_MHz": 3.54}, "O2": {"Vzz_1e21_V_per_m2": -22.7, "asymmetry": 0.55, "isotope": "17O", "quadrupole_coupling_size_MHz": 14.1, "highest_NQR_line_MHz": 4.01}, "O3": {"Vzz_1e21_V_per_m2": -22.1, "asymmetry": 0.59, "isotope": "17O", "quadrupole_coupling_size_MHz": 13.7, "highest_NQR_line_MHz": 3.87}, "O4": {"Vzz_1e21_V_per_m2": -22.3, "asymmetry": 0.54, "isotope": "17O", "quadrupole_coupling_size_MHz": 13.8, "highest_NQR_line_MHz": 3.94}, "O5": {"Vzz_1e21_V_per_m2": -22.9, "asymmetry": 0.52, "isotope": "17O", "quadrupole_coupling_size_MHz": 14.2, "highest_NQR_line_MHz": 4.05}, "N1": {"Vzz_1e21_V_per_m2": -10.9, "asymmetry": 0.28, "Vzz_axis": "at 58° to its shortest bond (to N)", "isotope": "14N", "quadrupole_coupling_size_MHz": 5.38, "highest_NQR_line_MHz": 4.41}, "N2": {"Vzz_1e21_V_per_m2": -11.1, "asymmetry": 0.6, "Vzz_axis": "at 29° to its shortest bond (to C)", "isotope": "14N", "quadrupole_coupling_size_MHz": 5.5, "highest_NQR_line_MHz": 4.95}, "N3": {"Vzz_1e21_V_per_m2": -11.2, "asymmetry": 0.71, "Vzz_axis": "at 29° to its shortest bond (to C)", "isotope": "14N", "quadrupole_coupling_size_MHz": 5.53, "highest_NQR_line_MHz": 5.12}, "N4": {"Vzz_1e21_V_per_m2": -1.35, "asymmetry": 0.33, "Vzz_axis": "at 62° to its shortest bond (to O)", "isotope": "14N", "quadrupole_coupling_size_MHz": 0.666, "highest_NQR_line_MHz": 0.555}, "N5": {"Vzz_1e21_V_per_m2": -1.44, "asymmetry": 0.19, "Vzz_axis": "at 63° to its shortest bond (to O)", "isotope": "14N", "quadrupole_coupling_size_MHz": 0.714, "highest_NQR_line_MHz": 0.569}}}, "ground_state": {"method": "r²SCAN+rVV10", "program": "dft", "energy_above_hull_meV_per_atom": 894, "magnetic_order": "none"}, "notes_on_the_results": {"notes": ["By Löwdin's projections, N1's p orbital along the axis of Vzz holds 1.55 electrons, and the two across it 1.04 each on average; N2's p orbital along the axis of Vzz holds 1.51 electrons, and the two across it 1.01 each on average; N3's p orbital along the axis of Vzz holds 1.51 electrons, and the two across it 1.01 each on average. These counts move charge from anions to cations, so they compare only between sites with like neighbours, and to about 0.03 electron. In our tests such counts followed large changes of a gradient, but not always those of about 10%."]}, "run_times": {"this_property": ["r²SCAN+rVV10 single point with electric field gradients (56 atoms, 60 k-points): 45 s on 16 vCPUs (Intel Xeon).", "r²SCAN+rVV10 single point (56 atoms, 60 k-points): 54 s on 16 vCPUs (Intel Xeon).", "Together these used 26 vCPU-minutes."]}}